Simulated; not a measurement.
{"formula": "La3Pd4Sn7", "space_group": "C2/m", "property": "plasma frequency and Fermi velocity", "method": {"name": "r²SCAN", "program": "The DFT code and BoltzTraP2 26.3.1", "known_error": "In our tests on 28 metals, its plasma frequencies missed the measured ones by 13% in the median and were mostly too high, most of all in the magnets Fe and FeSn, at 1.7 and 2.6 times the measured."}, "notes": ["BoltzTraP2 interpolated the bands from 3719 irreducible k-points. The sums over the Fermi surface are at 300 K, without spin–orbit coupling. The plasma frequency is Drude's, unscreened. All electrons are taken to have one mean free path λ, which isn't calculated. Correlations that make electrons heavier are left out."], "values": {"plasma_frequency_eV": 3.43, "rms_fermi_velocity_1e5_m_per_s": 4.61, "resistivity_times_mean_free_path_1e-16_ohm_m2": 20.6, "lowest_plasma_frequency_eV": 2.88, "highest_plasma_frequency_eV": 3.67, "resistivity_times_mean_free_path_along_best_axis_1e-16_ohm_m2": 17.6, "resistivity_times_mean_free_path_along_worst_axis_1e-16_ohm_m2": 27.9}, "structure": {"cell": {"a": 17.259, "b": 4.587, "c": 10.263, "beta": 125.29}, "sites": [["La", "2a", 0, 0, 0], ["La", "4i", 0.3243, 0, 0.3233], ["Pd", "4i", 0.131, 0, 0.8666], ["Pd", "4i", 0.3476, 0, 0.7172], ["Sn", "2c", 0, 0, 0.5], ["Sn", "4i", 0.1678, 0, 0.4316], ["Sn", "4i", 0.3154, 0, 0.9447], ["Sn", "4i", 0.4922, 0, 0.2622]], "relaxed_in": "r²SCAN", "starting_structure": "a calculated one from the Alexandria database"}, "ground_state": {"method": "r²SCAN", "program": "dft", "energy_above_hull_meV_per_atom": 31, "magnetic_order": "none"}, "notes_on_the_results": {"notes": ["The plasma frequency is 2.88 eV at 13° from c and 3.67 across that direction, with a root mean square of 3.43. On their own k-mesh, these sums have 0.50 states per eV and atom at the Fermi level.", "The resistivity times λ is 17.6 × 10⁻¹⁶ Ω m² along b, 18.9 at 15° from the normal to the bc plane and 27.9 at 15° from c, with a harmonic mean of 20.6."]}, "run_times": {"this_property": ["r²SCAN single point with band energies, 13 runs (14 atoms, 135 k-points): from 41 s (bands at 72 k-points) to 2.0 min (bands at 930 k-points) on 16 vCPUs (Intel Xeon), summing to 18 min.", "BoltzTraP2, band interpolation and Boltzmann transport, 4 runs (14 atoms, 6 bands): from 2 s (72 irreducible k-points) to 9 s (1,440 irreducible k-points) on 4 vCPUs (Intel Xeon), summing to 17 s.", "BoltzTraP2, band interpolation and Boltzmann transport (14 atoms, 6 bands, 3,719 irreducible k-points): 32 s on 32 vCPUs (Intel Xeon).", "Together these used 5.1 vCPU-hours."]}}